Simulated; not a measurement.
{"formula": "Ba3Mg2Ag2Au4", "space_group": "P-3m1", "property": "electric field gradients and quadrupole couplings", "method": {"name": "r²SCAN", "program": "dft", "known_error": "These runs use's own PAW data, which differ from the ground state's."}, "notes": ["The gradients are for atoms at rest. Vzz is the tensor's principal value of largest size. A coupling is the size of eQVzz/h, for the isotope's tabulated quadrupole moment Q (Stone, IAEA, INDC(NDS)-0833, 2021). A site's number counts its element's sites in the structure's order.", "Spin–orbit coupling is left out, which can move the gradients at and beside Au. In our tests it moved some heavy elements' by next to nothing, and Bi's in Bi₂Se₃ by over half."], "caution": "Some of these results are doubtful; see the notes after them.", "structure": {"cell": {"a": 4.759, "c": 16.134}, "sites": [["Ba", "1a", 0, 0, 0], ["Ba", "2c", 0, 0, 0.2713], ["Mg", "2d", "1/3", "2/3", 0.4393], ["Ag", "2d", "1/3", "2/3", 0.8643], ["Au", "2d", "1/3", "2/3", 0.134], ["Au", "2d", "1/3", "2/3", 0.605]], "relaxed_in": "r²SCAN", "starting_structure": "a calculated one from the Alexandria database"}, "values": {"sites": {"Ba1": {"Vzz_1e21_V_per_m2": -1.67, "asymmetry": 0.0, "isotope": "137Ba", "quadrupole_coupling_size_MHz": 9.52, "highest_NQR_line_MHz": 4.76}, "Ba2": {"Vzz_1e21_V_per_m2": -2.04, "asymmetry": 0.0, "isotope": "137Ba", "quadrupole_coupling_size_MHz": 11.7, "highest_NQR_line_MHz": 5.83}, "Mg": {"Vzz_1e21_V_per_m2": -0.08, "asymmetry": 0.0, "isotope": "25Mg", "quadrupole_coupling_size_MHz": 0.379, "highest_NQR_line_MHz": 0.114}, "Ag": {"Vzz_1e21_V_per_m2": 10.2, "asymmetry": 0.0}, "Au1": {"Vzz_1e21_V_per_m2": 24.5, "asymmetry": 0.0, "Vzz_axis": "along c", "isotope": "197Au", "quadrupole_coupling_size_MHz": 324, "highest_NQR_line_MHz": 162}, "Au2": {"Vzz_1e21_V_per_m2": 9.62, "asymmetry": 0.0, "Vzz_axis": "along c (towards a neighbouring Mg)", "isotope": "197Au", "quadrupole_coupling_size_MHz": 127, "highest_NQR_line_MHz": 63.6}}}, "ground_state": {"method": "r²SCAN", "program": "dft", "energy_above_hull_meV_per_atom": 56, "magnetic_order": "none"}, "notes_on_the_results": {"notes": ["By Löwdin's projections in the DFT code, Au1's d orbitals hold 9.76 electrons, and dxy + dx²−y² − (dxz + dyz)/2 − dz² is 0.00, with z along the axis of Vzz; Au2's d orbitals hold 9.81 electrons, and dxy + dx²−y² − (dxz + dyz)/2 − dz² is +0.01, with z along the axis of Vzz. These counts move charge from anions to cations, so they compare only between sites with like neighbours, and to about 0.03 electron. A positive imbalance makes Vzz more positive, but uneven p orbitals, which aren't counted, often outweigh it.", "The gradient at Au1 and Au2 is less sure than the known error says. Those of linear gold(I) were 11 to 38% too small, and those of square-planar gold(III) up to 1.9 mm/s off, most of all where the measured one is near zero.", "At Ba1, Ba2, Mg and Ag, a coarser mesh of k-points may change the gradient by up to a quarter, or by 0.04 × 10²¹ V/m² where it is small."]}, "run_times": {"this_property": ["r²SCAN single point with electric field gradients (11 atoms, 784 k-points): 60 s on 4 vCPUs (Intel Xeon).", "r²SCAN single point with electric field gradients on a coarser k-mesh as a check (11 atoms, 324 k-points): 29 s on 4 vCPUs (Intel Xeon).", "r²SCAN single point (11 atoms, 324 k-points): 28 s on 4 vCPUs (AMD EPYC).", "Together these used 7.8 vCPU-minutes."]}}